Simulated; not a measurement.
{"formula": "BaCu2Si2", "space_group": "I4/mmm", "property": "electric field gradients and quadrupole couplings", "method": {"name": "r²SCAN", "program": "dft", "known_error": "In our tests on 74 crystals, 83 quadrupole couplings of various elements lay typically 10% from the measured ones, and within 25% four times in five, though small ones can be far off."}, "notes": ["The gradients are for atoms at rest. Vzz is the tensor's principal value of largest size. A coupling is the size of eQVzz/h, for the isotope's tabulated quadrupole moment Q (Stone, IAEA, INDC(NDS)-0833, 2021)."], "caution": "Some of these results are doubtful; see the notes after them.", "structure": {"cell": {"a": 4.341, "c": 10.004}, "sites": [["Ba", "2a", 0, 0, 0], ["Cu", "4d", 0, 0.5, 0.25], ["Si", "4e", 0, 0, 0.3713]], "relaxed_in": "r²SCAN", "starting_structure": "a calculated one from the Open Quantum Materials Database"}, "values": {"sites": {"Ba": {"Vzz_1e21_V_per_m2": 2.44, "asymmetry": 0.0, "isotope": "137Ba", "quadrupole_coupling_size_MHz": 13.9, "highest_NQR_line_MHz": 6.95}, "Cu": {"Vzz_1e21_V_per_m2": 0.2, "asymmetry": 0.0, "Vzz_axis": "along c", "isotope": "63Cu", "quadrupole_coupling_size_MHz": 1.08, "highest_NQR_line_MHz": 0.539}, "Si": {"Vzz_1e21_V_per_m2": 2.56, "asymmetry": 0.0}}}, "ground_state": {"method": "r²SCAN", "program": "dft", "energy_above_hull_meV_per_atom": 94, "magnetic_order": "none"}, "notes_on_the_results": {"notes": ["At Cu, a coarser mesh of k-points changes the gradient by 8%.", "By Löwdin's projections, Cu's d orbitals hold 9.69 electrons, and dxy + dx²−y² − (dxz + dyz)/2 − dz² is 0.00, with z along the axis of Vzz. These counts move charge from anions to cations, so they compare only between sites with like neighbours, and to about 0.03 electron. A positive imbalance makes Vzz more positive, but uneven p orbitals, which aren't counted, often outweigh it.", "At Ba and Si, a coarser mesh of k-points may change the gradient by up to a quarter, or by 0.04 × 10²¹ V/m² where it is small."]}, "run_times": {"this_property": ["r²SCAN single point with electric field gradients, 2 runs (5 atoms): 21 s (2,025 k-points) and 35 s (4,096 k-points) on 4 vCPUs (Intel Xeon).", "r²SCAN single point (5 atoms, 972 k-points): 11 s on 4 vCPUs (Intel Xeon).", "Together these used 4.5 vCPU-minutes."]}}